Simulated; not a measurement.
{"formula": "CsBiSnTe3", "space_group": "P2_1/m", "property": "relaxed structure and formation energy", "method": {"name": "r²SCAN+rVV10", "program": "dft"}, "notes": ["A learned potential took the relaxation's first steps, and DFT finished it. No distortion of lower symmetry was looked for, except any that an order of spins or orbitals brings, so the crystal may be unstable against one.", "The values with spin–orbit coupling rest on a further run, with no atom moved. All the others leave it out. In our tests on four compounds of Pb, formation energies lay 0.12 eV per atom below measured enthalpies on average without the coupling, and 0.03 below with it.", "The hull is built from a list of measured and predicted phases of these elements, in the same method. Most of those were relaxed by a learned potential and then loosely by DFT, which in a few left the potential's cell as it was.", "Without spin–orbit coupling, which lowers free atoms of Tl, Pb, Bi and Po, the cohesive energy is too high.", "A label such as Te1 counts that element's sites, in the structure's order.", "Our list of phases has no other structure of this formula, so none was compared.", "Its two gaps alone don't show whether spin–orbit coupling has inverted the bands.", "Without spin–orbit coupling, the gap in r²SCAN+rVV10 of a compound of Pb, Bi or Po can be far wider than the real one, as it is in PbTe and Bi₂Te₃.", "With spin–orbit coupling a gap in r²SCAN+rVV10 is usually too narrow, unless the bands are inverted, so it needn't be nearer the real one than the gap without."], "values": {"formation_energy_eV_per_atom": -0.591, "energy_above_hull_meV_per_atom": 0, "cohesive_energy_eV_per_atom": 2.97, "band_gap_eV": 0.99, "gap_is_direct": false, "least_direct_gap_eV": 1.04, "density_g_per_cm3": 5.7, "volume_Å3_per_atom": 40.91, "magnetic_order": "none", "formation_energy_with_spin_orbit_eV_per_atom": -0.545, "band_gap_with_spin_orbit_eV": 0.5, "least_direct_gap_with_spin_orbit_eV": 0.64, "dimensions_of_bonding": 3, "is_polar": false, "nearest_neighbours_Å": {"Sn–Te": 2.85, "Bi–Te": 3.04, "Cs–Te": 3.82}, "neighbours": {"Cs": "7 Te (2 at 3.82, 3 at 3.90 and 2 at 4.05 Å) and 1 Sn at 3.84 Å", "Bi": "6 Te at 3.04 to 3.22 Å [BiTe₆ octahedron]", "Sn": "3 Te (1 at 2.85 and 2 at 2.99 Å) and 2 Sn at 3.20 Å [SnTe₃, with angles of 96 and 100°]", "Te1": "1 Sn at 2.85 Å, 2 Bi at 3.16 Å and 2 Cs at 3.90 Å", "Te2": "3 Bi (1 at 3.04 and 2 at 3.12 Å) and 2 Cs at 3.82 Å", "Te3": "2 Sn at 2.99 Å, 1 Bi at 3.22 Å and 3 Cs (1 at 3.90 and 2 at 4.05 Å)"}, "lowest_mixture_of_other_formulas": [{"formula": "Cs2Bi4Te7", "space_group": "P2_1/m", "share_of_atoms": 0.51, "formation_energy_eV_per_atom": -0.571, "structure_is_by_analogy": true}, {"formula": "SnTe", "space_group": "Fm-3m", "share_of_atoms": 0.275, "formation_energy_eV_per_atom": -0.283, "structure_is_from": "the Materials Project"}, {"formula": "Cs3SnTe3", "space_group": "C2/c", "share_of_atoms": 0.206, "formation_energy_eV_per_atom": -1.072, "structure_is_from": "the Materials Project"}, {"formula": "Bi", "share_of_atoms": 0.01}], "energy_above_that_mixture_meV_per_atom": -1}, "structure": {"cell": {"a": 9.727, "b": 4.436, "c": 12.238, "beta": 111.62}, "sites": [["Cs", "2e", 0.2281, 0.25, 0.2774], ["Bi", "2e", 0.6298, 0.25, 0.1548], ["Sn", "2e", 0.1256, 0.25, 0.5516], ["Te", "2e", 0.1218, 0.25, 0.7835], ["Te", "2e", 0.6116, 0.25, 0.9011], ["Te", "2e", 0.6588, 0.25, 0.4256]], "relaxed_in": "r²SCAN+rVV10", "before_relaxation": {"source": "a calculated one from the Alexandria database", "space_group": "P2_1/m", "cell": {"a": 9.931, "b": 4.508, "c": 12.471, "beta": 111.4}, "sites": [["Cs", "2e", 0.232, 0.25, 0.2788], ["Bi", "2e", 0.6333, 0.25, 0.1529], ["Sn", "2e", 0.1256, 0.25, 0.5563], ["Te", "2e", 0.1221, 0.25, 0.7869], ["Te", "2e", 0.6028, 0.25, 0.898], ["Te", "2e", 0.6625, 0.25, 0.4205]]}}, "notes_on_the_results": {"notes": ["Through its 6 Te, Bi shares edges with 4 Bi and 2 Sn. Through its 3 Te, Sn shares edges with 2 Bi, and corners with 2 Sn (Sn–Te–Sn 96°). That count leaves out Cs.", "The formation energy is relative to bcc Cs, rhombohedral Bi, grey Sn and trigonal Te.", "No moments survive from a start with parallel spins.", "The band gap is indirect, from a point near k = (0, 0.05, 0) to a point near k = (0, 0, 0.22). At their nearest, the two edges' k-points lie 0.14 Å⁻¹ apart. The least direct gap lies at a point near k = (0, 0, 0.13). Here k is in the reciprocal axes of the conventional cell."], "on_the_method": {"known_error": "On compounds with a large volume per atom in our tests, it missed measured formation enthalpies by 0.06 eV per atom and volumes by 1.7% on average. Its competing phases and elements may have used any of our builds. Put on one zero, their energies agreed within 0.13 meV per atom in nine of ten, but about one magnetic run in fifty ended in another state."}}, "run_times": {"relaxation_and_ground_state": ["The learned potential PET-MAD, first guess at the structure, which DFT may not use (12 atoms): 14 s on 4 vCPUs (Intel Xeon).", "r²SCAN+rVV10 single point, 2 runs (12 atoms): 16 s (16 k-points) and 32 s (18 k-points, spin-polarised) on 4 vCPUs (Intel Xeon).", "r²SCAN+rVV10 relaxation, 2 runs (12 atoms): 17 s (18 k-points, 8 steps) and 17 s (72 k-points, 5 steps) on 16 vCPUs (Intel Xeon).", "r²SCAN+rVV10 single point with band energies, 3 runs (12 atoms, 18 k-points): from 10 s (bands at 42 k-points) to 16 s (bands at 30 k-points) on 16 vCPUs (Intel Xeon), summing to 42 s.", "r²SCAN+rVV10+SOC single point with band energies, 2 runs (12 atoms, 16 k-points): 28 s (bands at 15 k-points) and 44 s (with a search for the band edges over many further k-points) on 16 vCPUs (Intel Xeon).", "Together these used 44 vCPU-minutes."]}}